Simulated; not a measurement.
{"formula": "EuV2PoO8", "space_group": "I-4m2", "property": "band gap", "method": {"name": "HSE06, without phonons or spin–orbit coupling", "program": "dft", "known_error": "In our tests HSE06 and r²SCAN disagreed on which magnets are half-metals, as on Co₂MnSi and Co₂FeSi, and we have no test of one spin's gap against measurement."}, "notes": ["HSE06 exaggerates a metal's splitting of the spins, and can make a half-metal of one that really has no such gap, or no moments.", "The calculation keeps the crystal's symmetry, so it could miss a gap that needs orbitals or charges to order, or atoms to pair.", "The remaining notes are on the crystal's structure and ground state.", "One compound that might be among its lowest competing phases, V₂Po₄O₉ (structure by analogy, space group Pnma, with 120 atoms in its primitive cell), went uncalculated, so the energy above the hull may be too low.", "Nearly all the compounds of Po from which the hull is built are copies of like elements' compounds, so a missing competing phase is likelier than usual.", "r²SCAN puts Eu's filled 4f levels too high, which narrows the gap of a compound of divalent Eu or closes it, and its volume can be 5% too small. It also binds trivalent Eu too weakly, by about 0.6 eV for each Eu atom beyond its usual error, in our test against measurement.", "r²SCAN can choose the wrong magnetic order, or give one to a crystal that really has none."], "caution": "Some of these results are doubtful; see the notes after them.", "values": {"band_gap_eV": 0.0, "gap_of_one_spin_eV": 4.96}, "structure": {"cell": {"a": 7.253, "c": 6.347}, "sites": [["Eu", "2a", 0, 0, 0], ["V", "2b", 0, 0, 0.5], ["V", "2c", 0, 0.5, 0.25], ["Po", "2d", 0, 0.5, 0.75], ["O", "8i", 0.1882, 0, 0.3337], ["O", "8i", 0.3234, 0, 0.9312]], "relaxed_in": "r²SCAN", "starting_structure": "a guess, made by putting other elements into another crystal's structure, with its cell estimated from like compounds, by learned potentials and a fit to DFT's volumes"}, "ground_state": {"method": "r²SCAN", "program": "dft", "energy_above_hull_meV_per_atom": 11, "band_gap_eV": 0.11, "band_gap_with_spin_orbit_eV": 0.0, "magnetic_order": "ferromagnetic"}, "notes_on_the_results": {"notes": ["HSE06 closes the semilocal gap, though in our runs on magnetic salts it nearly always widened so narrow a gap, so its electrons may have settled in another state.", "The bands touch, cross or nearly do, so any gap is under 0.05 eV.", "The band edges aren't followed once the gap has closed, so how far the bands overlap or have crossed is unknown.", "It is a half-metal in HSE06: the minority spin has a gap of 4.96 eV, with the Fermi level about 3.9 eV above the gap's lower edge.", "In r²SCAN it isn't a half-metal.", "The remaining notes are on the crystal's structure and ground state.", "Its Eu has a moment of about 6 μB, which marks it as trivalent, or nearly so. The real trivalent ion has no moment in its ground state, since its orbital moment, which is left out here, cancels its spin. r²SCAN also puts its one empty majority-spin 4f level at or just above the Fermi level, which closes any real gap or makes it far too narrow."]}, "run_times": {"this_property": ["HSE06 single point with band energies, 6 runs (12 atoms, 45 k-points, spin-polarised): from 40 s (bands at 7 k-points) to 2.5 min (bands at 15 k-points) on 16 vCPUs, summing to 9.6 min.", "PBEsol+U single point, 2 runs (12 atoms, 3×3×3 k-mesh, spin-polarised): 17 to 18 s each on 4 vCPUs (Intel Xeon).", "PBEsol+U search for the lowest filling of the orbitals (12 atoms, 3×3×3 k-mesh, spin-polarised, light settings): 77 s on 4 vCPUs (Intel Xeon).", "Together these used 2.7 vCPU-hours."]}}